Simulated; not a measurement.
{"formula": "Ru2Ge3", "space_group": "Pbcn", "property": "surface energy and band edges", "of": {"face": "(0 1 0)", "termination": "Ru, with RuGe2 at 0.24 Å beneath it as cut"}, "method": {"name": "r²SCAN on a slab, with HSE06 for the band edges that are marked so", "program": "dft", "known_error": "In our tests on ten faces, ionisation energies were on average 0.4 eV off in HSE06 and 0.8 in r²SCAN, and up to 1.1 and 1.7 too low (MgO), and seven faces' affinities 0.3 and 0.4 eV off on average, and up to 0.9 and 1.2; the surface energy is untested."}, "notes": ["The band edges given are the crystal's own.", "The surface stress is rough: in our test on one face of a metal, it went from 0.8 to 1.9 N/m with the mesh and the thickness.", "The cut breaks 30.5 Ru–Ge (2.40 to 3.14 Å) bonds per nm², besides 6.1 Ru–Ru (2.97 to 3.17 Å) contacts, for the two new faces together.", "The slab is bare and stoichiometric. A learned potential (PET-OMat) chose its cut and starting positions, from which r²SCAN relaxed it, with its middle held. A reconstruction may have been missed.", "The remaining notes are on the crystal's structure and ground state.", "In an intermetallic compound, boride, carbide or silicide of a transition metal, the gap in r²SCAN can be too wide as well as too narrow."], "caution": "Some of these results are doubtful; see the notes after them.", "structure": {"cell": {"a": 11.462, "b": 9.248, "c": 5.726}, "sites": [["Ru", "4c", 0, 0.0434, 0.25], ["Ru", "4c", 0, 0.5741, 0.25], ["Ru", "8d", 0.2462, 0.1877, 0.2414], ["Ge", "8d", 0.074, 0.2158, 0.9591], ["Ge", "8d", 0.1344, 0.3989, 0.4025], ["Ge", "8d", 0.1749, 0.0666, 0.5878]], "relaxed_in": "r²SCAN", "starting_structure": "a calculated one from the Materials Project", "slab": {"atoms": 120, "thickness_A": 27.7, "surface_cell": {"a": 5.73, "b": 11.46, "gamma": 90.0}}}, "values": {"surface_energy_J_per_m2": 2.17, "ionisation_energy_eV": 4.63, "electron_affinity_eV": 4.1, "ionisation_energy_hse06_eV": 4.65, "electron_affinity_hse06_eV": 3.78, "work_function_eV": 4.56, "gap_at_face_eV": 0.0, "tensile_surface_stress_averaged_over_directions_N_per_m": 0.2, "outer_atoms_move_out_from_slab_middle_A": {"Ru": -0.15}}, "ground_state": {"method": "r²SCAN", "program": "dft", "energy_above_hull_meV_per_atom": 0, "magnetic_order": "none"}, "notes_on_the_results": {"notes": ["The face has states of its own at the Fermi level. Moments or a larger reconstruction could open a gap and lower the energy.", "The band edges in HSE06 rest on its gap for the crystal, of 0.87 eV. In our tests on eight semiconductors of Ru or Ir, HSE06's gaps were 0.3 eV wider than measured on average, and r²SCAN's were the nearer in six.", "HSE06 was run on a mesh that is coarse for a slab with no gap, so its band edges are less sure.", "Another cut of this face gives 2.19 J/m²."]}, "run_times": {"this_property": ["The learned potential PET-OMat, first guess at the structure, which DFT may not use (40 atoms): 18 s on 4 vCPUs (AMD EPYC).", "The learned potential PET-OMat, screening and relaxations of candidate slabs, 3 runs (at most 128 atoms): from 65 s (1 face) to 9.7 min (13 faces) on 16 vCPUs (AMD EPYC), summing to 13 min.", "r²SCAN single point, 28 runs: from 20 s (40 atoms, 60 k-points) to 18 min (160 atoms, 30 k-points, cell with vacuum) on 16 vCPUs, summing to 99 min.", "r²SCAN relaxation in a fixed cell, 15 runs (cell with vacuum): from 45 s (40 atoms, 12 k-points, 7 steps) to 9.6 min (160 atoms, 14 k-points, 5 steps) on 16 vCPUs (AMD EPYC), summing to 51 min.", "HSE06 single point with band energies (40 atoms, 16 k-points, bands at 2 k-points): 64 s on 32 vCPUs (AMD EPYC).", "r²SCAN single point with band energies, 3 runs: from 16 s (40 atoms, 45 k-points, bands at 1 k-point) to 9.6 min (120 atoms, 50 k-points, bands at 22 k-points, cell with vacuum) on 16 vCPUs (AMD EPYC), summing to 10 min.", "HSE06 single point, 2 runs (80 atoms, 8 k-points, cell with vacuum): 10 to 16 min each on 32 vCPUs (Intel Xeon).", "HSE06 single point, 3 runs (cell with vacuum): from 3.8 min (40 atoms, 12 k-points) to 14 min (80 atoms, 8 k-points) on 16 vCPUs (AMD EPYC), summing to 29 min.", "Together these used 68 vCPU-hours.", "These runs were for 5 cuts of its faces together."]}}